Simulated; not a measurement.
{"formula": "Na3Mn2SbO6", "space_group": "C2/m", "property": "magnetic ground state among collinear orders", "method": {"name": "r²SCAN+U (U = 1.7 eV on Mn)", "program": "dft", "known_error": "On oxides and halides with a U in our tests, it told rightly whether a magnet has a net moment or is an antiferromagnet in 158 of 184, missed measured ordered moments by 0.3 μB on average, and gave an order to 10 of 11 that really have none. Its competing phases and elements may have used one too. Put on one zero, their energies agreed within 0.13 meV per atom in nine of ten, but about one magnetic run in fifty ended in another state."}, "notes": ["The moments are spins alone, and a site's is that within a sphere whose radius is about 0.4 of its atom's shortest bond.", "The values with spin–orbit coupling rest on a further run, with no atom moved and the spins started along c. All the others leave it out.", "In our tests on oxides of divalent Mn or Ni, the gap in r²SCAN with a U was mostly too narrow, by up to 1.8 eV."], "caution": "Some of these results are doubtful; see the notes after them.", "structure": {"cell": {"a": 5.502, "b": 9.498, "c": 5.689, "beta": 109.13}, "sites": [["Na", "2a", 0, 0, 0], ["Na", "4g", 0, 0.3285, 0], ["Mn", "4h", 0, 0.1663, 0.5], ["Sb", "2d", 0, 0.5, 0.5], ["O", "4i", 0.2651, 0, 0.7063], ["O", "8j", 0.2224, 0.3471, 0.7102]], "relaxed_in": "r²SCAN+U (U = 1.7 eV on Mn)", "starting_structure": "a measured one from the Crystallography Open Database"}, "values": {"magnetic_order": "antiferromagnetic", "kind_of_order_is_decided_in_this_method": true, "net_moment_μB_per_formula_unit": 0.0, "site_moments_μB": {"Mn": [4.26, -4.26]}, "with_spin_orbit": {"sizes_of_spin_moments_μB": {"Mn": 4.26}}, "without_it_on_the_same_k_points": {"sizes_of_spin_moments_μB": {"Mn": 4.26}}, "list_of_orders": [{"order": "spins opposed in all of the Mn–Mn pairs at 3.16 Å, all at 3.18 Å, all at 6.49 Å and none at 6.51 Å", "energy_meV_per_magnetic_atom": -18.4}, {"order": "the ground state's order (spins opposed in all of the Mn–Mn pairs at 3.16 Å, all at 3.18 Å, none at 6.49 Å and all at 6.51 Å)", "energy_meV_per_magnetic_atom": -18.4}, {"order": "spins opposed in none of the Mn–Mn pairs at 3.16 Å, all at 3.18 Å, all at 6.49 Å and all at 6.51 Å", "energy_meV_per_magnetic_atom": -10.9}, {"order": "spins opposed in all of the Mn–Mn pairs at 3.16 Å, half at 3.18 Å, all at 6.49 Å and all at 6.51 Å", "energy_meV_per_magnetic_atom": -10.7}, {"order": "parallel spins", "energy_meV_per_magnetic_atom": 0}]}, "ground_state": {"method": "r²SCAN+U", "program": "dft", "energy_above_hull_meV_per_atom": 0}, "notes_on_the_results": {"notes": ["By their coarse meshes of k-points, the list's energies can be several meV off.", "Spins are opposed in all of the Mn–Mn pairs at 3.16 Å and in all at 3.18 Å. The spins form alternating (010) layers, 1.6 to 3.2 Å apart.", "This is the lowest state found from 12 collinear starts. The list's distances and energies, per Mn, are from rougher runs with fewer k-points, on the structure relaxed from parallel spins. With the two compared states relaxed and with the full k-points, this state lies 18.7 meV per Mn below parallel spins. The list leaves out further states, from −10.7 up."]}}